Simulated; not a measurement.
{"formula": "CoRe2O8", "space_group": "P-3m1", "property": "effective masses", "method": {"name": "r²SCAN+U+rVV10 without spin–orbit coupling or phonons, as the bare bands' conductivity masses, averaged over each edge's carriers at 300 K", "program": "The DFT code and BoltzTraP2 26.3.1"}, "notes": ["A carrier's mass is the harmonic mean over directions.", "The distance to the next band is the least at one k-point, among the states within 0.1 eV of the edge.", "A density-of-states mass is that of one band with both spins which would hold as many carriers.", "The moments are held in their order, which a real crystal may have lost at 300 K. Another order, even of nearly the same energy, can halve or double a heavy mass.", "These masses can depend strongly on the U, and with the same U two codes differed by a quarter in one of our tests. Real carriers in such a crystal may hop as small polarons, which are left out.", "The remaining notes are on the crystal's structure and ground state.", "In our tests on oxides, the gap in r²SCAN with a U missed measured ones by 0.5 eV on average, and was about as often too wide as too narrow.", "r²SCAN+U+rVV10 can choose the wrong magnetic order, or give one to a crystal that really has none."], "caution": "Some of these results are doubtful; see the notes after them.", "structure": {"cell": {"a": 5.749, "c": 5.901}, "sites": [["Co", "1a", 0, 0, 0], ["Re", "2d", "1/3", "2/3", 0.291], ["O", "2d", "1/3", "2/3", 0.581], ["O", "6i", 0.1692, 0.8308, 0.195]], "relaxed_in": "r²SCAN+U+rVV10 (U = 2.3 eV on Co)", "starting_structure": "a calculated one from the Materials Project"}, "values": {"electron_mass_mₑ": 6.3, "electron_masses_by_direction_mₑ": {"in the ab plane": 4.7, "along c": 19}, "electron_density_of_states_mass_mₑ": 5.4, "effective_density_of_conduction_states_at_300_K_per_cm3": 3.1e+20, "conduction_bottom_at": "H", "distance_to_the_next_conduction_band_of_its_spin_eV": 0.28, "distance_to_the_conduction_bottom_of_the_other_spin_eV": 0.35, "hole_mass_mₑ": 5.1, "hole_masses_by_direction_mₑ": {"in the ab plane": 4.2, "along c": 9.1}, "hole_density_of_states_mass_mₑ": 5.9, "effective_density_of_valence_states_at_300_K_per_cm3": 3.6e+20, "valence_top_at": "L", "distance_to_the_next_valence_band_of_its_spin_eV": 0.12, "distance_to_the_valence_top_of_the_other_spin_eV": 0.71}, "ground_state": {"method": "r²SCAN+U+rVV10", "program": "dft", "energy_above_hull_meV_per_atom": 0, "magnetic_order": "ferromagnetic", "kind_of_order_is_decided_in_this_method": false}, "notes_on_the_results": {"notes": ["The remaining notes are on the crystal's structure and ground state.", "The magnetic order is undecided, since the lowest states are too close to rank with confidence.", "The gap depends on the order: in r²SCAN+U+rVV10 and on the same k-points, another state, with opposed spins and no net moment, has a gap that is 0.07 eV wider."], "on_the_method": {"known_error": "We have no test on magnets or on bands as narrow as its electrons' and holes', whose masses depend strongly on the functional and the U, and whose real carriers often hop as small polarons."}}, "run_times": {"this_property": ["r²SCAN+U+rVV10 single point with band energies, 4 runs (11 atoms, 384 k-points, spin-polarised): from 9 s (bands at 211 k-points) to 25 s (bands at 320 k-points) on 16 vCPUs (AMD EPYC), summing to 62 s.", "BoltzTraP2, band interpolation and Boltzmann transport (11 atoms, 7 bands, 219 irreducible k-points): 5 s on 4 vCPUs (Intel Xeon).", "Together these used 17 vCPU-minutes."]}}